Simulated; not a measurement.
{"formula": "Na2HgO2", "space_group": "I4/mmm", "property": "point defect", "of": {"defect": "F on O's site"}, "method": {"name": "r²SCAN supercell at one k-point, searched from several starting structures in PBEsol, corrected for its size, and set against HSE06's band edges", "program": "VASP 6.6.1, with our DFT code for the band edges and the permittivity, and pydefect 0.10.1 for the correction"}, "notes": ["Charges from +1 to −1 were calculated, in a supercell of 60 atoms whose images lie 9.8 Å apart. There, at one mean-value k-point, away from Γ, VASP relaxed eleven defect structures with PBEsol, and then, with r²SCAN, the best at each charge that the defect held. A relaxation stops, often at its first step in the second functional, once it is predicted to gain under 4 meV more in the first or 8 meV in the second, and that gain is counted. One that runs out of steps may have up to 50 meV left. The size correction (after Kumagai and Oba) uses a static permittivity of 5.8 to 7.3 by axis.", "F₂ and O₂ are taken as no richer than at 1000 K and 1 bar, and all else is at 0 K.", "The remaining notes are on the crystal's structure and ground state.", "The gap in r²SCAN is typically 20 to 30% too narrow, by our tests."], "caution": "Some of these results are doubtful; see the notes after them.", "values": {"host_band_gap_eV": 2.96, "stable_charges": [1, 0, -1], "transition_levels": [{"charges": "+1/0", "above_valence_band_eV": 1.5, "below_conduction_band_eV": 1.46}, {"charges": "0/-1", "above_valence_band_eV": 2.34, "below_conduction_band_eV": 0.61}], "formation_energy_with_fermi_level_at_valence_band_top_eV": {"+1": 0.05, "0": 1.55, "-1": 3.89}, "formation_energy_with_fermi_level_in_mid_gap_eV": 1.53, "growth_for_these_energies": {"favours_the_defect": "most", "chemical_potentials_from_elements_at_0_K_eV": {"F": -3.98, "O": -1.1}, "in_equilibrium_with": ["elemental Hg", "solid NaF from the Materials Project"]}, "unpaired_electrons": {"+1": 0, "0": 1, "-1": 0}, "capture_of_a_carrier": {"charge_before": 0, "captures": "hole", "zero_phonon_line_eV": 1.5, "relaxation_energy_eV": 1.0, "mean_phonon_energy_meV": 33, "huang_rhys_factor": 30.5, "classical_barrier_to_nonradiative_capture_eV": 0.06, "emission_peak_if_radiative_eV": null, "emission_width_at_300_K_eV": null}}, "structure": {"cell": {"a": 3.388, "c": 13.296}, "sites": [["Na", "4e", 0, 0, 0.3229], ["Hg", "2a", 0, 0, 0], ["O", "4e", 0, 0, 0.1487]], "relaxed_in": "r²SCAN", "starting_structure": "a measured one from the Crystallography Open Database"}, "ground_state": {"method": "r²SCAN", "program": "our DFT code", "energy_above_hull_meV_per_atom": 0, "magnetic_order": "none"}, "notes_on_the_results": {"notes": ["Aligned by the mean electrostatic potential, HSE06's valence-band top lies 0.75 eV below r²SCAN's, and its conduction-band bottom 0.11 eV above r²SCAN's, whose gap is 2.09 eV with the supercell's settings. These values leave out spin–orbit coupling, which narrows the ground state's gap by 0.09 eV. Unless it is said below, a deep level stays put while those edges move, so its depth changes by that edge's shift.", "At a charge of +1, it has 1 Hg at 2.08 Å and 5 Na at 2.35 to 2.58 Å, where O had 1 Hg at 1.98 Å and 5 Na at 2.32 to 2.43 Å. At a charge of 0, with one unpaired electron and 74% of the atoms' spin on one O and one Hg, it has 5 Na at 2.14 to 2.47 Å and 1 Hg at 2.50 Å, where O had 1 Hg at 1.98 Å and 5 Na at 2.32 to 2.43 Å, and lies 0.3 Å off the site. At a charge of −1, it has 5 Na at 2.10 to 2.48 Å, where O had 1 Hg at 1.98 Å and 5 Na at 2.32 to 2.43 Å (of which 1 Hg is now 2.75 Å away), and lies 0.4 Å off the site, and one Hg atom has moved 0.8 Å off its site.", "At a charge of 0 the defect can capture a hole from the valence-band top, which frees 1.50 eV. The atoms then move, by 5.8 amu^½ Å in mass-weighted distance, and give 1.00 eV to phonons, so the emission peaks at 0.50 eV. Of that relaxation, 0.19 eV is the correction for the cell's size, mostly for the ions' polarisation beyond it. The motion and its forces are only those within the cell. By the forces that set off that motion, the phonons' mean energy is 33 meV, and so the Huang–Rhys factor is 30. That makes the band 0.43 eV wide at half its height in the cold, and 0.57 eV at 300 K. The two states' parabolas cross 0.06 eV up, which is the classical barrier to capture without light. Any error in HSE06's gap passes into these energies. Stiff modes rule the phonons' mean energy, so the Huang–Rhys factor is a lower bound. By these energies so much of what the capture frees goes to phonons that it would hardly give light, so its peak and width are only for information. The hole is taken from its band's edge, though by this method it first traps itself in this crystal, by perhaps 0.25 eV, which would lower the zero-phonon line by as much. In our tests in GaN, this method's emission peaks were 0.15 to 0.9 eV too low.", "Only the nearest neighbours are listed, so longer bonds may be left out. HSE06 often makes so wide a gap too narrow, by a few tenths of an eV or, in the widest, by over 2 eV, so levels may lie further from one edge or both than is given, and one just inside the true gap may be missed. The edges' error also passes into the formation energies of charged states, and of those with a shallow or localised carrier.", "The remaining notes are on the crystal's structure and ground state.", "Learned potentials relaxed some other structures of this formula and put them higher, and DFT didn't calculate them, so one may still be lower."], "on_the_method": {"known_error": "Twenty donors' levels were 0.15 eV from measured ones on average, but the seven deeper than 0.1 eV were 0.4 off and the worst 1.4; formation energies were 0.5 eV off for Schottky and Frenkel pairs, nearly all in halides, and a like calculation of neutral oxygen vacancies was 0.8 eV off."}}, "run_times": {"this_property": ["Our DFT code, r²SCAN single point (5 atoms, 147 k-points): 3 s on 4 vCPUs (AMD EPYC).", "Our DFT code, HSE06 single point with band energies, 2 runs (5 atoms, 147 k-points): 14 s (bands at 1 k-point) and 19 s (bands at 2 k-points) on 16 vCPUs (AMD EPYC).", "Our DFT code, r²SCAN single point with band energies (5 atoms, 243 k-points, bands at 4 k-points): 5 s on 4 vCPUs (AMD EPYC).", "Our DFT code, r²SCAN DFPT Γ-point phonons, permittivity and Born charges with their ground state (5 atoms, 243 k-points, further k-points of its own for the field's response): 24 s on 4 vCPUs (AMD EPYC).", "pydefect, finite-size charge corrections, 12 runs: 2 to 3 s each on 4 vCPUs (AMD EPYC), summing to 31 s.", "Its runs, timed or not, include those on the perfect crystal, and any on an element, but not those behind its hull of competing phases."]}}